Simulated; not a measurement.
{"formula": "Ti4VFe3", "space_group": "P4/mmm", "property": "plasma frequency and Fermi velocity", "method": {"name": "r²SCAN", "program": "The DFT code and BoltzTraP2 26.3.1", "known_error": "In our tests on 28 metals, its plasma frequencies missed the measured ones by 13% in the median and were mostly too high, most of all in the magnets Fe and FeSn, at 1.7 and 2.6 times the measured."}, "notes": ["BoltzTraP2 interpolated the bands from 11616 irreducible k-points. The sums over the Fermi surface are at 300 K, without spin–orbit coupling. The plasma frequency is Drude's, unscreened. All electrons are taken to have one mean free path λ, which isn't calculated. Correlations that make electrons heavier are left out.", "These are the figures of the magnetic order that is given, and can change much with that order.", "The remaining notes are on the crystal's structure and ground state.", "r²SCAN puts the magnetic metals Cr, Fe and Co too low in energy beside many of their compounds, so one that has been made can seem unstable, most of all where that element is among its competing phases.", "r²SCAN can give a metal moments that are too large, or that the real one lacks, and can choose the wrong order."], "values": {"plasma_frequency_eV": 2.91, "rms_fermi_velocity_1e5_m_per_s": 2.75, "resistivity_times_mean_free_path_1e-16_ohm_m2": 19.3, "lowest_plasma_frequency_eV": 2.28, "highest_plasma_frequency_eV": 3.17, "resistivity_times_mean_free_path_along_best_axis_1e-16_ohm_m2": 16.0, "resistivity_times_mean_free_path_along_worst_axis_1e-16_ohm_m2": 32.8}, "structure": {"cell": {"a": 2.974, "c": 12.168}, "sites": [["Ti", "2g", 0, 0, 0.1398], ["Ti", "2g", 0, 0, 0.3799], ["V", "1c", 0.5, 0.5, 0], ["Fe", "1d", 0.5, 0.5, 0.5], ["Fe", "2h", 0.5, 0.5, 0.2592]], "relaxed_in": "r²SCAN", "starting_structure": "a calculated one from the Alexandria database"}, "ground_state": {"method": "r²SCAN", "program": "dft", "energy_above_hull_meV_per_atom": 14, "magnetic_order": "antiferromagnetic"}, "notes_on_the_results": {"notes": ["The plasma frequency is 3.17 eV in the ab plane and 2.28 along c, with a root mean square of 2.91. On their own k-mesh, these sums have 0.57 states per eV and atom at the Fermi level.", "The resistivity times λ is 16.0 × 10⁻¹⁶ Ω m² in the ab plane and 32.8 along c, with a harmonic mean of 19.3."]}, "run_times": {"this_property": ["r²SCAN single point with band energies, 52 runs (16 atoms, 392 k-points, spin-polarised): from 32 s (bands at 50 k-points) to 1.8 min (bands at 430 k-points) on 16 vCPUs (AMD EPYC), summing to 72 min.", "BoltzTraP2, band interpolation and Boltzmann transport, 5 runs (16 atoms, 20 bands): from 7 s (243 irreducible k-points) to 17 s (1,598 irreducible k-points) on 4 vCPUs (AMD EPYC), summing to 49 s.", "BoltzTraP2, band interpolation and Boltzmann transport, 2 runs (16 atoms, 20 bands): 1.7 min (4,224 irreducible k-points) and 16 min (11,616 irreducible k-points) on 32 vCPUs (AMD EPYC).", "Together these used 29 vCPU-hours."]}}